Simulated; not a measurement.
{"formula": "Ba3MgW2O9", "space_group": "C2", "property": "band gap and magnetic moments under pressure", "method": {"name": "r²SCAN+U (U = 3 eV on W), from cells of slightly less and more volume with the shape and atoms relaxed, at 0 K", "program": "dft", "known_error": "In our tests of r²SCAN on nine mostly stiff crystals without moments, the gap's dE/d ln V was on average 1.0 eV from the measured one and its dE/dP 7 meV per GPa, though a soft crystal's error per GPa can be many times that, and those tests say nothing of a magnet's slopes."}, "notes": ["The slopes leave out spin–orbit coupling, which can change them.", "The remaining notes are on the crystal's structure and ground state.", "The gap in r²SCAN+U may be too narrow, but a U on Mo or W can also open a gap in a crystal that is really a metal.", "The magnetic orders were compared without spin–orbit coupling, which is strong on W, and can change which is lowest.", "r²SCAN+U can choose the wrong magnetic order, or give one to a crystal that really has none.", "A U can give moments to a compound with one d electron that really has none, as it does the metal SrVO₃, and VO₂, whose ions really pair.", "With a U, an order of the d orbitals can distort a crystal far more than it really does."], "caution": "The crystal's structure or ground state is in some doubt; see the notes after the results.", "structure": {"cell": {"a": 10.052, "b": 5.722, "c": 7.056, "beta": 90.91}, "sites": [["Ba", "2a", 0, 0, 0], ["Ba", "4c", 0.1667, 0.4935, 0.3391], ["Mg", "2b", 0, 0.9993, 0.5], ["W", "4c", 0.1658, 0.4955, 0.8272], ["O", "2a", 0, 0.4971, 0], ["O", "4c", 0.0864, 0.2503, 0.6745], ["O", "4c", 0.0872, 0.7345, 0.6806], ["O", "4c", 0.1725, 0.9902, 0.3271], ["O", "4c", 0.2472, 0.2667, 0.0014]], "relaxed_in": "r²SCAN+U (U = 3 eV on W)", "starting_structure": "a calculated one from the Alexandria database"}, "values": {"gap_slope_with_pressure_meV_per_GPa": -24.4, "gap_slope_with_log_volume_eV": 3.44, "least_direct_gap_slope_with_log_volume_eV": 3.22, "log_moment_slope_with_log_volume": 0.49, "hydrostatic_bulk_modulus_GPa": 141}, "ground_state": {"method": "r²SCAN+U", "program": "dft", "energy_above_hull_meV_per_atom": 43, "band_gap_eV": 0.93, "band_gap_with_spin_orbit_eV": 0.89, "magnetic_order": "antiferromagnetic"}, "notes_on_the_results": {"notes": ["With 2% less and more volume (steps of 0.02 in ln V), and the shape and atoms relaxed, in the same magnetic order, the pressure changes by +2.96 and −2.67 GPa, which is a bulk modulus of 141 GPa. Each 1% of volume changes a by 0.34%, b by 0.33% and c by 0.34%, and the angles too.", "The r²SCAN+U gap changes by −66 meV when squeezed and by +71 meV when stretched, so dE/d ln V is 3.44 eV and dE/dP is −24.4 meV per GPa.", "The least direct gap changes by −61 meV when squeezed and by +67 meV when stretched, so its dE/d ln V is 3.22 eV and its dE/dP is −22.9 meV per GPa.", "The integral of the spin density's size, which is 0.14 μB per atom, changes by −1.00% when squeezed and by +0.96% when stretched, so d ln m/d ln V is 0.49.", "The remaining notes are on the crystal's structure and ground state.", "The crystal's relaxation began in space group P-3m1 with 15 atoms in the primitive cell, and didn't keep that symmetry.", "The lowest calculated mixture of competing phases rests on the fitted energy of W, with which that metal's compounds are usually off by 0.1 eV for each of its atoms, and seldom by over 0.3. Alloys and other metal-rich compounds of W are left out in r²SCAN+U, and one of them might lower the mixture."]}, "run_times": {"this_property": ["r²SCAN+U relaxation in a fixed cell, 7 runs (30 atoms, 96 k-points, spin-polarised): from 2.4 min to 5.8 min (both of those: 7 steps) on 16 vCPUs, summing to 27 min.", "r²SCAN+U single point with band energies, 3 runs (30 atoms, 96 k-points, spin-polarised): from 33 s to 2.1 min (both of those: bands at 35 k-points) on 16 vCPUs, summing to 3.2 min.", "Together these used 8.2 vCPU-hours."]}}